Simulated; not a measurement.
{"formula": "CdZn4Te4S", "space_group": "Imm2", "property": "point defect", "of": {"defect": "F on S's site"}, "method": {"name": "HSE06 supercell at one k-point, with the atoms held where r²SCAN+rVV10 left them after a search in PBEsol, and corrected for its size", "program": "VASP 6.6.1, with our DFT code for the band gap and the permittivities, and pydefect 0.10.1 for the correction", "known_error": "Twenty donors' levels were 0.13 eV from measured ones on average, but the eight deeper than 0.1 eV were 0.3 off and the worst 1.2."}, "notes": ["Charges from +1 to −1 were calculated, in a supercell of 50 atoms whose images lie 10.5 Å apart. There, at one mean-value k-point, away from Γ, VASP relaxed eleven defect structures with PBEsol, and then, with r²SCAN+rVV10, the best at each charge that the defect held. A relaxation stops, often at its first step in the second functional, once it is predicted to gain under 4 meV more in the first or 8 meV in the second, and that gain is counted. One that runs out of steps may have up to 50 meV left. The size correction (after Kumagai and Oba) uses a static permittivity of 10.2 to 10.3 by axis.", "Only the nearest neighbours are listed, so longer bonds may be left out.", "The remaining notes are on the crystal's structure and ground state.", "The gap in r²SCAN+rVV10 is typically 20 to 30% too narrow, by our tests.", "With spin–orbit coupling a gap in r²SCAN+rVV10 is usually too narrow, so it needn't be nearer the real one than the gap without."], "structure": {"cell": {"a": 4.276, "b": 21.19, "c": 6.039}, "sites": [["Cd", "2a", 0, 0, 0], ["Zn", "4d", 0, 0.2031, 0.0543], ["Zn", "4d", 0, 0.4078, 0.0528], ["Te", "4d", 0, 0.1009, 0.3018], ["Te", "4d", 0, 0.3045, 0.3023], ["S", "2b", 0, 0.5, 0.2638]], "relaxed_in": "r²SCAN+rVV10", "starting_structure": "a calculated one, made by putting other elements into a structure from the Materials Project or the Crystallography Open Database and relaxing it with the learned potential PET-OMat"}, "values": {"host_band_gap_eV": 2.01, "stable_charges": [1, -1], "transition_levels": [{"charges": "+1/-1", "above_valence_band_eV": 1.32, "below_conduction_band_eV": 0.7}]}, "ground_state": {"method": "r²SCAN+rVV10", "program": "our DFT code", "energy_above_hull_meV_per_atom": 28, "magnetic_order": "none"}, "notes_on_the_results": {"notes": ["VASP then ran HSE06 on three of the defect's structures and on the perfect cell, with the atoms held. Those are the states that were stable in r²SCAN or might become so, and the hybrid hasn't tested any other charge. The valence-band top is the perfect cell's highest level, moved by r²SCAN's step from its k-point to the true top, and the gap of 2.0 eV is HSE06's by our DFT code. These values leave out spin–orbit coupling, which narrows the ground state's gap by 0.20 eV.", "As the Fermi level rises through the gap, the defect's charge goes from +1 to −1. (+1/−1) lies 1.32 eV above the valence-band top and 0.70 eV below the conduction-band bottom. It takes more than one electron at once (negative U), and there the charge 0 lies 0.28 eV higher.", "Counting from the valence-band top, the study from r²SCAN+rVV10's energies, in the same gap, has (+1/−1) at 1.13 eV.", "At a charge of +1, it has 2 Zn at 2.03 Å, where S had 2 Zn at 2.33 Å and 2 Cd at 2.57 Å (of which 2 Cd are now 3.36 to 3.44 Å away), and lies 0.5 Å off the site. At a charge of −1, it has 1 Zn at 1.98 Å and 1 Cd at 2.23 Å, where S had 2 Zn at 2.33 Å and 2 Cd at 2.57 Å (of which 1 Cd is now 3.10 Å away and 1 Zn is now 2.58 Å away), and lies 1.2 Å off the site, and one Zn atom has moved 0.7 Å towards the defect's site."]}, "run_times": {"this_property": ["Our DFT code, r²SCAN single point (10 atoms, 36 k-points): 5 s on 4 vCPUs (AMD EPYC 9R45).", "Our DFT code, r²SCAN single point (10 atoms, 200 k-points): 8 s on 16 vCPUs (Intel Xeon).", "Our DFT code, r²SCAN single point with band energies, 3 runs (10 atoms): from 15 s (36 k-points, bands at 4 k-points) to 32 s (36 k-points, bands at 60 k-points) on 4 vCPUs (Intel Xeon), summing to 68 s.", "Our DFT code, HSE06 single point with band energies (10 atoms, 48 k-points, bands at 1 k-point): 57 s on 16 vCPUs (AMD EPYC).", "Our DFT code, r²SCAN DFPT Γ-point phonons, permittivity and Born charges with their ground state (10 atoms, 64 k-points, 432-point k-mesh for the density and further k-points of its own for the field's response): 7 s on one H100 GPU.", "pydefect, finite-size charge corrections, 12 runs: 2 to 3 s each on 4 vCPUs (AMD EPYC), summing to 30 s.", "Its runs, timed or not, include those on the perfect crystal, and the semilocal search for the defect's structures."]}}